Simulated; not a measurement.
{"formula": "Sc3RuPt2", "space_group": "P4/mmm", "property": "plasma frequency and Fermi velocity", "method": {"name": "r²SCAN", "program": "The DFT code and BoltzTraP2 26.3.1", "known_error": "In our tests on 28 metals, its plasma frequencies missed the measured ones by 13% in the median and were mostly too high, most of all in the magnets Fe and FeSn, at 1.7 and 2.6 times the measured."}, "notes": ["BoltzTraP2 interpolated the bands from 1245 irreducible k-points. The sums over the Fermi surface are at 300 K, without spin–orbit coupling. The plasma frequency is Drude's, unscreened. All electrons are taken to have one mean free path λ, which isn't calculated. Correlations that make electrons heavier are left out."], "values": {"plasma_frequency_eV": 4.88, "rms_fermi_velocity_1e5_m_per_s": 6.94, "resistivity_times_mean_free_path_1e-16_ohm_m2": 15.2, "lowest_plasma_frequency_eV": 3.83, "highest_plasma_frequency_eV": 5.32, "resistivity_times_mean_free_path_along_best_axis_1e-16_ohm_m2": 12.8, "resistivity_times_mean_free_path_along_worst_axis_1e-16_ohm_m2": 24.4}, "structure": {"cell": {"a": 3.303, "c": 9.421}, "sites": [["Sc", "1a", 0, 0, 0], ["Sc", "2g", 0, 0, 0.3397], ["Ru", "1d", 0.5, 0.5, 0.5], ["Pt", "2h", 0.5, 0.5, 0.1653]], "relaxed_in": "r²SCAN", "starting_structure": "a calculated one from the Alexandria database"}, "ground_state": {"method": "r²SCAN", "program": "dft", "energy_above_hull_meV_per_atom": 7, "magnetic_order": "none"}, "notes_on_the_results": {"notes": ["The plasma frequency is 5.32 eV in the ab plane and 3.83 along c, with a root mean square of 4.88. On their own k-mesh, these sums have 0.32 states per eV and atom at the Fermi level.", "The resistivity times λ is 12.8 × 10⁻¹⁶ Ω m² in the ab plane and 24.4 along c, with a harmonic mean of 15.2."]}, "run_times": {"this_property": ["r²SCAN single point with band energies, 5 runs (6 atoms, 432 k-points): from 12 s (bands at 84 k-points) to 23 s (bands at 320 k-points) on 4 vCPUs (AMD EPYC), summing to 87 s.", "r²SCAN single point with band energies, 2 runs (6 atoms, 432 k-points): 12 s (bands at 480 k-points) and 16 s (bands at 1,245 k-points) on 16 vCPUs (AMD EPYC).", "BoltzTraP2, band interpolation and Boltzmann transport, 4 runs (6 atoms, 5 bands): from 13 s (84 irreducible k-points) to 26 s (1,245 irreducible k-points) on 4 vCPUs, summing to 65 s.", "Together these used 18 vCPU-minutes."]}}